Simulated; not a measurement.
{"formula": "La8Zn2In", "space_group": "C2/m", "property": "plasma frequency and Fermi velocity", "method": {"name": "r²SCAN", "program": "The DFT code and BoltzTraP2 26.3.1", "known_error": "In our tests on 28 metals, its plasma frequencies missed the measured ones by 13% in the median and were mostly too high, most of all in the magnets Fe and FeSn, at 1.7 and 2.6 times the measured."}, "notes": ["BoltzTraP2 interpolated the bands from 1334 irreducible k-points. The sums over the Fermi surface are at 300 K, without spin–orbit coupling. The plasma frequency is Drude's, unscreened. All electrons are taken to have one mean free path λ, which isn't calculated. Correlations that make electrons heavier are left out."], "values": {"plasma_frequency_eV": 2.44, "rms_fermi_velocity_1e5_m_per_s": 2.65, "resistivity_times_mean_free_path_1e-16_ohm_m2": 23.2, "lowest_plasma_frequency_eV": 2.23, "highest_plasma_frequency_eV": 2.57, "resistivity_times_mean_free_path_along_best_axis_1e-16_ohm_m2": 20.9, "resistivity_times_mean_free_path_along_worst_axis_1e-16_ohm_m2": 28.7}, "structure": {"cell": {"a": 18.583, "b": 5.075, "c": 8.184, "beta": 115.07}, "sites": [["La", "4i", 0.0878, 0, 0.4633], ["La", "4i", 0.1783, 0, 0.9765], ["La", "4i", 0.3146, 0, 0.708], ["La", "4i", 0.4659, 0, 0.2406], ["Zn", "4i", 0.3176, 0, 0.3321], ["In", "2a", 0, 0, 0]], "relaxed_in": "r²SCAN", "starting_structure": "a calculated one from the Alexandria database"}, "ground_state": {"method": "r²SCAN", "program": "dft", "energy_above_hull_meV_per_atom": 27, "magnetic_order": "none"}, "notes_on_the_results": {"notes": ["The plasma frequency is 2.57 eV at 21° from [101], 2.50 along b and 2.23 at 22° from c, with a root mean square of 2.44. On their own k-mesh, these sums have 1.03 states per eV and atom at the Fermi level.", "The resistivity times λ is 20.9 × 10⁻¹⁶ Ω m² along b, 21.4 at 18° from the normal to the bc plane and 28.7 at 18° from c, with a harmonic mean of 23.2."]}, "run_times": {"this_property": ["r²SCAN single point with band energies, 7 runs (11 atoms, 135 k-points): from 18 s (bands at 70 k-points) to 74 s (bands at 1,334 k-points) on 16 vCPUs (AMD EPYC), summing to 4.5 min.", "BoltzTraP2, band interpolation and Boltzmann transport, 4 runs (11 atoms, 10 bands): from 3 s (70 irreducible k-points) to 7 s (1,334 irreducible k-points) on 4 vCPUs (Intel Xeon), summing to 16 s.", "Together these used 73 vCPU-minutes."]}}